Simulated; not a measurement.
{"formula": "Sr3CrN3", "space_group": "Cmcm", "property": "effective masses", "method": {"name": "r²SCAN without spin–orbit coupling or phonons, as the bare bands' conductivity masses, averaged over each edge's carriers at 300 K", "program": "The DFT code and BoltzTraP2 26.3.1", "known_error": "We have no test on magnets or on bands as narrow as its holes', whose masses depend strongly on the functional, and whose real carriers often hop as small polarons."}, "notes": ["A carrier's mass is the harmonic mean over directions.", "The distance to the next band is the least at one k-point, among the states within 0.1 eV of the edge.", "The moments are held in their order, which a real crystal may have lost at 300 K. Another order, even of nearly the same energy, can halve or double a heavy mass.", "Coordinates of k are in the reciprocal axes of the conventional cell.", "The remaining notes are on the crystal's structure and ground state.", "r²SCAN can choose the wrong magnetic order, or give one to a crystal that really has none."], "caution": "Some of these results are doubtful; see the notes after them.", "values": {"electron_mass_mₑ": 1.3, "electron_masses_by_direction_mₑ": {"along a": 1.3, "along c": 1.4, "along b": 1.4}, "electron_density_of_states_mass_mₑ": 1.3, "effective_density_of_conduction_states_at_300_K_per_cm3": 3.8e+19, "conduction_bottom_at": "Γ", "distance_to_the_next_conduction_band_of_its_spin_eV": 0.32, "hole_mass_mₑ": 3.8, "hole_masses_by_direction_mₑ": {"along c": 2.2, "along a": 4.6, "along b": 9.8}, "hole_density_of_states_mass_mₑ": 3.6, "effective_density_of_valence_states_at_300_K_per_cm3": 1.7e+20, "valence_top_at": "zone-boundary point k = (0, 1, 0)", "distance_to_the_next_valence_band_of_its_spin_eV": 0.88}, "structure": {"cell": {"a": 8.817, "b": 10.729, "c": 5.39}, "sites": [["Sr", "4c", 0, 0.1098, 0.25], ["Sr", "8g", 0.2099, 0.3827, 0.25], ["Cr", "4c", 0, 0.7001, 0.25], ["N", "4c", 0, 0.8728, 0.25], ["N", "8g", 0.1818, 0.6336, 0.25]], "relaxed_in": "r²SCAN", "starting_structure": "a calculated one from the Alexandria database"}, "ground_state": {"method": "r²SCAN", "program": "dft", "energy_above_hull_meV_per_atom": 65, "magnetic_order": "antiferromagnetic"}, "notes_on_the_results": {"notes": ["HSE06 puts the valence top at Γ, so the holes' masses may differ from these.", "The gap of these bands, 0.36 eV, is well under HSE06's, 1.52, but HSE06 can overstate the gaps of such compounds, so either may be the nearer.", "The real crystal may be a metal, without these band edges.", "The remaining notes are on the crystal's structure and ground state.", "The crystal lies 65 meV per atom above another structure of this formula, one from the Materials Project in space group P6_3/m.", "Without a U, the gap in r²SCAN of a compound with moments on an open d shell can be several times too narrow."]}, "run_times": {"this_property": ["r²SCAN single point with band energies, 5 runs (14 atoms, 180 k-points, spin-polarised): from 21 s (bands at 45 k-points) to 59 s (bands at 320 k-points) on 16 vCPUs, summing to 3.4 min.", "BoltzTraP2, band interpolation and Boltzmann transport (14 atoms, 6 bands, 309 irreducible k-points): 3 s on 4 vCPUs (AMD EPYC).", "Together these used 55 vCPU-minutes."]}}